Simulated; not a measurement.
{"formula": "Y4NiAu3", "space_group": "Pmm2", "property": "optical response and colour of a metal", "method": {"name": "r²SCAN", "program": "dft", "known_error": "In our tests on 21 metals, its reflectance near 633 nm missed the measured one by 4 percentage points in the median, but by 19 to 28 in copper, TiN and AuAl₂, and in an earlier test by 38 in VN."}, "notes": ["The spectrum is that of independent particles, without local fields or spin–orbit coupling. The free electrons' damping isn't calculated, but taken as 0.1 eV. The transitions between bands are smeared by 0.1 eV, and their lifetimes, which would smooth peaks and dips, are left out.", "A reflectance is a flat surface's at normal incidence, and the colour is that of its mirror reflection in daylight. They and ε are means over polarisations. The film is free-standing and has that mean ε, and the sunlight is AM1.5G. The sphere is far smaller than the wavelength, and a value for a range is a mean over photon energy.", "r²SCAN puts the filled d bands of Au too high, so any transitions from them begin too low, in a true metal by some tenths of an eV.", "The lowest plasmon is taken as the first energy at which ε₁ rises through zero with an ε₂ under 2, or under 5 if that zero is sharp. The strongest peak of energy loss can lie far higher. Over 8 eV ε₁ often grazes zero, so the plasmon can be many eV wide, and another zero could have counted. Its energy hasn't been tested against measurement."], "values": {"unscreened_plasma_energy_of_free_electrons_eV": 3.81, "least_unscreened_plasma_energy_over_polarisations_eV": 2.73, "polarisation_of_plasmon_and_onset": "along b", "lowest_plasmon_eV": 12.44, "interband_onset_eV": null, "reflectance_percent": {"450 nm": 48, "550 nm": 58, "633 nm": 58, "650 nm": 58}, "permittivity_at_633_nm": {"ε1": -5.9, "ε2": 15}, "interband_ε2": {"0.5 eV": 74, "0.75 eV": 58, "1 eV": 37, "1.25 eV": 27, "1.5 eV": 20, "2 eV": 14, "3 eV": 6.3, "5 eV": 5.7}, "plasmonic_quality_−ε1/ε2_at_633_nm": 0.4, "colour_CIELAB": {"L*": 81, "a*": -4, "b*": 8, "C*": 9}, "sunlight_absorbed_by_an_opaque_piece_percent": 38, "daylight_through_a_10_nm_film_percent": 32, "width_of_hyperbolic_range_eV": 0.0, "absorption_of_a_small_sphere_in_water_um2_per_um3": {"400 to 700 nm": 27, "700 to 1350 nm": 6.0}, "mean_interband_ε2_from_800_to_2500_nm": 40}, "structure": {"cell": {"a": 3.764, "b": 4.58, "c": 10.643}, "sites": [["Y", "1a", 0, 0, 0], ["Y", "1b", 0, 0.5, 0.2926], ["Y", "1c", 0.5, 0, 0.5242], ["Y", "1d", 0.5, 0.5, 0.7869], ["Ni", "1a", 0, 0, 0.7304], ["Au", "1b", 0, 0.5, 0.574], ["Au", "1c", 0.5, 0, 0.2399], ["Au", "1d", 0.5, 0.5, 0.0635]], "relaxed_in": "r²SCAN", "starting_structure": "a calculated one from the Alexandria database"}, "ground_state": {"method": "r²SCAN", "program": "dft", "energy_above_hull_meV_per_atom": 13, "magnetic_order": "none"}, "notes_on_the_results": {"notes": ["The free electrons' plasma energy is 3.81 eV (4.2 along a, 4.3 along b and 2.7 along c). The plasmon is given for light polarised along b, where the crystal conducts best. That polarisation's ε₁ first rises through zero at 2.77 eV, but with an ε₂ of 6.3 that is too damped to count as a plasmon. The lowest zero that is sharp, or has little loss, is the plasmon at 12.44 eV.", "For light polarised along b, the ε₂ of the transitions between bands is already over 1 at 0.3 eV, the lowest energy that is looked at, so no onset is given. A clear window, in which it stays under 1 just above the plasmon, is looked for only where the plasmon lies under 5 eV.", "At 633 nm, by axis, ε is −7.2 + 14i along a, −2.7 + 13i along b and −7.9 + 19i along c. Depending on the polarisation, it reflects 60% along a, 51% along b and 62% along c, a contrast of 11 points.", "The absorption of a small sphere of it in water has no strong, clear peak between 0.5 and 5 eV, but rises to 58 μm² per μm³ by 5 eV. The sphere's plasmon needs ε₁ near −3.5 and a small ε₂.", "From 2.78 eV to 4.22 eV, ε₁ is negative for one polarisation and positive for another, and that is the widest of several such stretches. But to count as hyperbolic it has to be larger in size than ε₂ in both, and no such range is 0.05 eV wide. Within that stretch it comes nearest at 3.50 eV, where ε is −1.4 + 4.6i along a, 2.1 + 7.0i along b and −1.5 + 7.3i along c."]}, "run_times": {"this_property": ["r²SCAN single point with independent-particle optics (8 atoms, 324 k-points, 162-point k-mesh for the optics, 139 bands, k·p interpolation between the k-points): 1.8 min on 4 vCPUs (AMD EPYC)."]}}